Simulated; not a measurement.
{"formula": "Cs2BiBr5", "space_group": "Pnma", "property": "spin–orbit splittings at the band edges", "method": {"name": "r²SCAN with spin–orbit coupling", "program": "dft", "known_error": "In our tests on 11 semiconductors with no atom heavier than tellurium, r²SCAN's split-off energies were typically 5% under the measured ones (in Carrier and Wei, arXiv:cond-mat/0403409), while its gaps are usually too narrow, and its spin splittings have had only one test against measurement (Sakano et al., arXiv:1205.3005)."}, "notes": ["The bands, and so the gap, were made self-consistent with spin–orbit coupling, with no atom moved.", "The crystal has an inversion, which with time reversal keeps every level twofold, so no band's spins are split.", "Coordinates of k are in the reciprocal axes of the conventional cell.", "The remaining notes are on the crystal's structure and ground state.", "Without spin–orbit coupling, the gap in r²SCAN+rVV10 of a compound of Pb, Bi or Po can be far wider than the real one, as it is in PbTe and Bi₂Te₃.", "With spin–orbit coupling a gap in r²SCAN+rVV10 is usually too narrow, so it needn't be nearer the real one than the gap without."], "caution": "The crystal's structure or ground state is in some doubt; see the notes after the results.", "structure": {"cell": {"a": 13.852, "b": 9.612, "c": 8.883}, "sites": [["Cs", "8d", 0.1668, 0.0106, 0.0849], ["Bi", "4c", 0.0004, 0.25, 0.5538], ["Br", "4c", 0.0169, 0.25, 0.8939], ["Br", "4c", 0.1863, 0.25, 0.4062], ["Br", "4c", 0.3019, 0.25, 0.8644], ["Br", "8d", 0.0594, 0.552, 0.6711]], "relaxed_in": "r²SCAN+rVV10", "starting_structure": "a calculated one from the Alexandria database"}, "values": {"r²SCAN_gap_without_the_coupling_eV": 3.36, "r²SCAN_gap_with_the_coupling_eV": 2.51, "valence_top_at": "near k = (0, 0.33, 0.5)", "conduction_bottom_at": "near k = (0, 0.38, 0.5)", "valence_spin_splitting_meV": 0, "valence_spin_splitting_coefficient_α_eV_Å": 0, "conduction_spin_splitting_meV": 0, "conduction_spin_splitting_coefficient_α_eV_Å": 0}, "ground_state": {"method": "r²SCAN+rVV10", "program": "dft", "energy_above_hull_meV_per_atom": 25, "magnetic_order": "none"}, "notes_on_the_results": {"notes": ["Without the coupling, neither edge is a threefold level that lies clear of the other bands, so no split-off energy is given.", "The remaining notes are on the crystal's structure and ground state.", "The ground state's band edges weren't searched for again with spin–orbit coupling, so its gap with that may be too wide."]}, "run_times": {"this_property": ["r²SCAN single point (32 atoms, 8 k-points): 35 s on 4 vCPUs (Intel Xeon).", "r²SCAN single point (32 atoms, 36 k-points): 18 s on 16 vCPUs (Intel Xeon).", "r²SCAN single point with band energies, 3 runs (32 atoms, 8 k-points): from 53 s (bands at 39 k-points) to 3.0 min (bands at 75 k-points) on 16 vCPUs (AMD EPYC), summing to 5.9 min.", "r²SCAN+SOC single point with band energies (32 atoms, 8 k-points, with a search for the band edges): 45 min on 16 vCPUs (AMD EPYC).", "Together these used 14 vCPU-hours."]}}